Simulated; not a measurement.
{"formula": "Ba3Zn3Ga2", "space_group": "Cmcm", "property": "plasma frequency and Fermi velocity", "method": {"name": "r²SCAN", "program": "The DFT code and BoltzTraP2 26.3.1", "known_error": "In our tests on 28 metals, its plasma frequencies missed the measured ones by 13% in the median and were mostly too high, most of all in the magnets Fe and FeSn, at 1.7 and 2.6 times the measured."}, "notes": ["BoltzTraP2 interpolated the bands from 574 irreducible k-points. The sums over the Fermi surface are at 300 K, without spin–orbit coupling. The plasma frequency is Drude's, unscreened. All electrons are taken to have one mean free path λ, which isn't calculated. Correlations that make electrons heavier are left out."], "values": {"plasma_frequency_eV": 2.71, "rms_fermi_velocity_1e5_m_per_s": 3.61, "resistivity_times_mean_free_path_1e-16_ohm_m2": 27.1, "lowest_plasma_frequency_eV": 1.7, "highest_plasma_frequency_eV": 3.45, "resistivity_times_mean_free_path_along_best_axis_1e-16_ohm_m2": 15.3, "resistivity_times_mean_free_path_along_worst_axis_1e-16_ohm_m2": 65.7}, "structure": {"cell": {"a": 4.455, "b": 12.671, "c": 16.476}, "sites": [["Ba", "4c", 0, 0.1347, 0.25], ["Ba", "8f", 0, 0.4352, 0.1023], ["Zn", "4c", 0, 0.8337, 0.25], ["Zn", "8f", 0, 0.1783, 0.0326], ["Ga", "8f", 0, 0.2783, 0.6051]], "relaxed_in": "r²SCAN", "starting_structure": "a calculated one from the Alexandria database"}, "ground_state": {"method": "r²SCAN", "program": "dft", "energy_above_hull_meV_per_atom": 41, "magnetic_order": "none"}, "notes_on_the_results": {"notes": ["The plasma frequency is 3.45 eV along a, 2.70 along c and 1.70 along b, with a root mean square of 2.71. On their own k-mesh, these sums have 0.63 states per eV and atom at the Fermi level.", "The resistivity times λ is 15.3 × 10⁻¹⁶ Ω m² along a, 33.1 along c and 65.7 along b, with a harmonic mean of 27.1."]}, "run_times": {"this_property": ["r²SCAN single point with band energies, 7 runs (16 atoms, 108 k-points): from 12 s (bands at 48 k-points) to 55 s (bands at 574 k-points) on 16 vCPUs (AMD EPYC), summing to 4.5 min.", "BoltzTraP2, band interpolation and Boltzmann transport, 4 runs (16 atoms, 8 bands): from 3 s (48 irreducible k-points) to 5 s (574 irreducible k-points) on 4 vCPUs (AMD EPYC), summing to 16 s.", "Together these used 74 vCPU-minutes."]}}